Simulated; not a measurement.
{"formula": "Ca3Zn9In2", "space_group": "Immm", "property": "relaxed structure and formation energy", "method": {"name": "r²SCAN", "program": "dft", "known_error": "On alloys and other crystals with few anions or none in our tests, it missed measured formation enthalpies by 0.05 eV per atom and volumes by 1.5% on average. Its competing phases and elements may have used any of our builds. Put on one zero, their energies agreed within 0.13 meV per atom in nine of ten, but about one magnetic run in fifty ended in another state."}, "notes": ["A learned potential took the relaxation's first steps, and DFT finished it. No distortion of lower symmetry was looked for, except any that an order of spins or orbitals brings, so the crystal may be unstable against one.", "The hull is built from a list of measured and predicted phases of these elements, in the same method. Most of those were relaxed by a learned potential and then loosely by DFT, which in a few left the potential's cell as it was.", "The states at the Fermi level are averaged over about 0.1 eV.", "A label such as Ca1 counts that element's sites, in the structure's order.", "The formation energy is relative to fcc Ca, hcp Zn and tetragonal In.", "Our list of phases has no other structure of this formula, so none was compared."], "values": {"formation_energy_eV_per_atom": -0.284, "energy_above_hull_meV_per_atom": 56, "cohesive_energy_eV_per_atom": 2.02, "band_gap_eV": 0.0, "states_at_fermi_level_per_eV_per_atom": 0.38, "unenhanced_sommerfeld_coefficient_mJ_per_K2_per_mol_of_atoms": 0.89, "density_g_per_cm3": 5.72, "volume_Å3_per_atom": 19.46, "magnetic_order": "none", "dimensions_of_bonding": 3, "is_polar": false, "nearest_neighbours_Å": {"Zn–Zn": 2.53, "Zn–In": 2.72, "Ca–Zn": 3.06}, "neighbours": {"Ca1": "12 Zn (4 at 3.20 and 8 at 3.39 Å) and 4 In at 3.56 Å", "Ca2": "14 Zn at 3.06 to 3.49 Å and 2 In at 3.28 Å", "Zn1": "4 Zn at 2.80 Å, 4 In at 2.88 Å and 4 Ca at 3.49 Å [cuboctahedron]", "Zn2": "4 Zn (2 at 2.59, 1 at 2.63 and 1 at 2.80 Å), 2 In at 2.91 Å and 4 Ca (2 at 3.13, 1 at 3.20 and 1 at 3.30 Å)", "Zn3": "4 Zn (1 at 2.53, 2 at 2.59 and 1 at 2.63 Å), 1 In at 2.72 Å and 5 Ca (2 at 3.06, 2 at 3.39 and 1 at 3.42 Å)", "In": "8 Zn (2 at 2.72, 2 at 2.88 and 4 at 2.91 Å) and 4 Ca (2 at 3.28 and 2 at 3.56 Å)"}, "shortest_distances_of_other_pairs_Å": {"In–In": 3.71, "Ca–Ca": 3.94}, "lowest_mixture_of_other_formulas": [{"formula": "CaZn5", "space_group": "P6/mmm", "share_of_atoms": 0.714, "formation_energy_eV_per_atom": -0.263, "structure_is_from": "the Materials Project"}, {"formula": "CaIn2", "space_group": "P6_3/mmc", "share_of_atoms": 0.143, "formation_energy_eV_per_atom": -0.594, "structure_is_from": "the Materials Project"}, {"formula": "CaZnIn", "space_group": "Pnma", "share_of_atoms": 0.143, "formation_energy_eV_per_atom": -0.47, "structure_is_from": "OQMD"}], "energy_above_that_mixture_meV_per_atom": 56}, "structure": {"cell": {"a": 4.408, "b": 9.305, "c": 13.283}, "sites": [["Ca", "2a", 0, 0, 0], ["Ca", "4i", 0, 0, 0.2964], ["Zn", "2d", 0.5, 0, 0.5], ["Zn", "8l", 0, 0.2777, 0.1423], ["Zn", "8l", 0, 0.3638, 0.3312], ["In", "4h", 0, 0.1991, 0.5]], "relaxed_in": "r²SCAN", "before_relaxation": {"source": "a calculated one from the Alexandria database", "space_group": "Immm", "cell": {"a": 4.442, "b": 9.472, "c": 13.438}, "sites": [["Ca", "2a", 0, 0, 0], ["Ca", "4i", 0, 0, 0.2985], ["Zn", "2d", 0.5, 0, 0.5], ["Zn", "8l", 0, 0.2801, 0.1414], ["Zn", "8l", 0, 0.3645, 0.3301], ["In", "4h", 0, 0.2036, 0.5]]}}, "notes_on_the_results": {"notes": ["No lower state came from starting with parallel spins."]}, "run_times": {"relaxation_and_ground_state": ["The learned potential PET-MAD, first guess at the structure, which DFT may not use (14 atoms): 13 s on 4 vCPUs (AMD EPYC).", "r²SCAN single point, 2 runs (14 atoms): 12 s (135 k-points, light settings) and 17 s (45 k-points, spin-polarised) on 4 vCPUs (AMD EPYC).", "r²SCAN single point, 3 runs (14 atoms): from 10 s (135 k-points, spin-polarised, light settings) to 12 s (324 k-points) on 16 vCPUs (AMD EPYC), summing to 33 s.", "r²SCAN relaxation, 2 runs (14 atoms): 13 s (135 k-points, 6 steps) and 21 s (324 k-points, 5 steps) on 16 vCPUs (AMD EPYC).", "r²SCAN single point with band energies (14 atoms, 189 k-points, bands at 135 k-points): 13 s on 16 vCPUs (AMD EPYC).", "Together these used 24 vCPU-minutes."]}}